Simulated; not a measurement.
{"formula": "HgIn2NpBr6", "space_group": "R3", "property": "magnetic ground state among collinear orders", "method": {"name": "r²SCAN+U (U = 1 eV on Np)", "program": "dft", "known_error": "Our tests don't give its error for the magnetic order of a compound of Np or Pu, and it can choose the wrong order, or give one to a crystal that really has none."}, "notes": ["The moments are spins alone, and a site's is that within a sphere whose radius is about 0.4 of its atom's shortest bond.", "A label such as Br2 counts that element's sites, in the structure's order.", "The values with spin–orbit coupling rest on a further run, with no atom moved and the spins started along c. All the others leave it out. A small change in an actinide's spin doesn't show that the coupling matters little.", "The moments on neptunium are the spins alone, without the orbital moment, which opposes the spin and is usually as large or larger. The real moments on neptunium, and their order, may be quite different, or they may vanish.", "The nearest spins form triangles, whose three spins can't all be opposed. So a non-collinear order, which this search leaves out, may be lower."], "caution": "Some of these results are doubtful; see the notes after them.", "structure": {"cell": {"a": 7.873, "c": 23.234}, "sites": [["Hg", "3a", 0, 0, 0], ["In", "3a", 0, 0, 0.1474], ["In", "3a", 0, 0, 0.678], ["Np", "3a", 0, 0, 0.501], ["Br", "9b", 0.0586, 0.3151, 0.4336], ["Br", "9b", 0.0891, 0.736, 0.2384]], "relaxed_in": "r²SCAN+U (U = 1 eV on Np)", "starting_structure": "a calculated one from the Alexandria database"}, "values": {"magnetic_order": "antiferromagnetic", "kind_of_order_is_decided_in_this_method": false, "net_moment_μB_per_formula_unit": 0.0, "site_moments_μB": {"Np": [3.01, -3.01], "Br2": [0.03, -0.03]}, "with_spin_orbit": {"sizes_of_spin_moments_μB": {"Np": 2.86}}, "without_it_on_the_same_k_points": {"sizes_of_spin_moments_μB": {"Np": 3.01}}, "list_of_orders": [{"order": "the ground state's order (spins opposed in 2/3 of the Np–Np pairs at 7.87 Å and 2/3 at 8.98 Å)", "energy_meV_per_magnetic_atom": -0.3}, {"order": "spins opposed in 2/3 of the Np–Np pairs at 7.87 Å and 1/3 at 8.98 Å", "energy_meV_per_magnetic_atom": -0.3}, {"order": "spins opposed in none of the Np–Np pairs at 7.87 Å and all at 8.98 Å", "energy_meV_per_magnetic_atom": -0.1}, {"order": "parallel spins", "energy_meV_per_magnetic_atom": 0}]}, "ground_state": {"method": "r²SCAN+U", "program": "dft", "energy_above_hull_meV_per_atom": 144}, "notes_on_the_results": {"notes": ["By their coarse meshes of k-points, the list's energies can be several meV off.", "The magnetic order is undecided, since the lowest states are too close to rank with confidence. One of them has a net moment of 3.0 μB per formula unit, and the values are for another. Spins are opposed in 2/3 of the Np–Np pairs at 7.87 Å and in 2/3 at 8.98 Å. The spins form alternating (012) layers, 5.9 Å apart. With its spins parallel, the net moment is 3.00 μB per formula unit, which counts the spin outside the spheres too. The spins lie 7.9 Å or more apart and hardly couple, so they would be paramagnetic at all but the lowest temperatures.", "This is the lowest state found from four collinear starts. The list's distances and energies, per Np, are from rougher runs with fewer k-points, on the structure relaxed from parallel spins. With the full k-points, and relaxed only where that promised a gain, this state lies 0.3 meV per Np below parallel spins. Relaxing this order promised next to no gain, so its structure is the one to which the parallel start relaxed. In the rougher runs, an opposed order at −0.3 meV per Np has a gap in r²SCAN+U that is 0.06 eV wider than parallel spins'.", "The electrons with a U may settle in several states, and this is the lowest that a search found in this cell."]}}